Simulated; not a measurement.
{"conductor": "Ta (bcc)", "boundary": "Σ3 (552)/(112)[1-10] asymmetric tilt boundary", "disorientation_deg": 60.0, "series": ["The resistance of grain boundaries in Ta (bcc): the misorientation of the (111) twin, on other planes through [1-10]", "The resistance of the Σ3 (552)/(112)[1-10] asymmetric tilt boundary in cubic conductors"], "method": "Landauer transmission at zero bias between two semi-infinite perfect crystals, from plane-wave PAW DFT in our DFT code, in r²SCAN, PBEsol, LAK (the meta-GGA of Lebeda, Aschebrock and Kümmel) and PBEsol+SOC (with spin–orbit coupling), all on one structure. The junction's potential comes from a slab of 223 atoms, with about 15 Å or more of each crystal, k-points that span 38 Å or more, a Gaussian smearing of 0.1 eV and no search for lower electronic states. Each crystal's potential comes from a bulk run of its own. The plane waves fade out smoothly around 330 eV in r²SCAN, 300 eV in PBEsol, 570 eV in LAK and 300 eV in PBEsol+SOC. The conductance per area, G, is averaged over the electrons' energies at 300 K, with the atoms at rest, and is summed over 115 inequivalent k-points in r²SCAN, which the program refined. With G₁ and G₂ the perfect crystals' ballistic conductances, the specific resistance is 1/G − (1/G₁ + 1/G₂)/2, a formula that takes the arriving electrons' directions to be randomised. 1 fΩ m² is 10⁻¹⁵ Ω m². In r²SCAN, PBEsol, LAK and PBEsol+SOC we left out the program's second self-consistent run, at 300 K and on refined k-points.", "structure_found_by": "The clean boundary is flat, ordered and at 0 K. 5,070 trials on interatomic potentials, ranked by the learned potential PET-MAD, proposed its forms. r²SCAN relaxed the best in a periodic bicrystal, whose boundaries are about 14 Å apart, and this is the lowest that ended soundly, or the simplest that ties with it. It was then set between two perfect crystals at r²SCAN's lattice, which were held at the offset of that bicrystal's grains, and r²SCAN relaxed the 21 Å between them again, in a slab with about 7 Å or more of each.", "tests": "On 15 ordered grain boundaries in 11 conductors, 25 Å of each crystal in the slab changed the resistance by at most 0.5%. Relaxing a region about 10 Å thicker around each of those boundaries changed its resistance by at most 2%. As a second code, SIESTA with TBtrans repeated 200 of our smaller ordered boundaries in PBEsol, on the same structures and by the same formula. Of those, 95 had a guest, and 183 were drawn at random. It gave no result on 2 more. Our DFT code's whole resistance differed from SIESTA's by a median 1.3%, and by at most 20%.", "lab_check": "This method missed its lab check. As a share of what measured polycrystals show for each boundary crossed, which is itself uncertain by up to twofold, the median resistance of clean coincidence boundaries was about 90% in Al, 20% in Cu and 20% in Ni. Against less certain measurements it was about 50% in Au and 80% in Mo. Aluminium's coherent twin resisted 9 times as much as in its one measurement, in each of two programs. Earlier studies by this method missed too, as real boundaries in bulk metals resisted more than the calculated ones.", "doubts": ["Some of these results are doubtful; see the notes after them."], "results": {"r²SCAN": {"specific_resistance_fOhm_m2": 1.18, "conductance_per_fOhm_m2": 0.5678, "perfect_crystal's_ballistic_conductance_per_fOhm_m2": {"lower grain": 1.71, "upper grain": 1.73}, "percent_of_channels_reflected": {"lower grain": 66.8, "upper grain": 67.1}, "percent_that_must_reflect_for_want_of_a_channel_at_the_same_wavevector_of_this_cell": {"lower grain": 7.0, "upper grain": 8.0}, "program's_estimate_of_the_k_sum's_error_in_the_conductance_percent": 0.4}, "PBEsol": {"specific_resistance_fOhm_m2": 1.08, "conductance_per_fOhm_m2": 0.6069, "perfect_crystal's_ballistic_conductance_per_fOhm_m2": {"lower grain": 1.76, "upper grain": 1.78}, "percent_of_channels_reflected": {"lower grain": 65.5, "upper grain": 65.8}, "percent_that_must_reflect_for_want_of_a_channel_at_the_same_wavevector_of_this_cell": {"lower grain": 7.0, "upper grain": 8.0}, "program's_estimate_of_the_k_sum's_error_in_the_conductance_percent": 0.3}, "LAK": {"specific_resistance_fOhm_m2": 1.33, "conductance_per_fOhm_m2": 0.5142, "perfect_crystal's_ballistic_conductance_per_fOhm_m2": {"lower grain": 1.63, "upper grain": 1.65}, "percent_of_channels_reflected": {"lower grain": 68.4, "upper grain": 68.8}, "percent_that_must_reflect_for_want_of_a_channel_at_the_same_wavevector_of_this_cell": {"lower grain": 6.0, "upper grain": 7.0}, "program's_estimate_of_the_k_sum's_error_in_the_conductance_percent": 0.5}, "PBEsol+SOC": {"specific_resistance_fOhm_m2": 1.09, "conductance_per_fOhm_m2": 0.6027, "perfect_crystal's_ballistic_conductance_per_fOhm_m2": {"lower grain": 1.75, "upper grain": 1.77}, "percent_of_channels_reflected": {"lower grain": 65.5, "upper grain": 65.9}, "percent_that_must_reflect_for_want_of_a_channel_at_the_same_wavevector_of_this_cell": {"lower grain": 7.0, "upper grain": 8.0}, "program's_estimate_of_the_k_sum's_error_in_the_conductance_percent": 0.4}}, "range_across_methods_as_percent_of_their_mean": 21.6, "resistivity_that_one_such_boundary_across_a_line_every_10_nm_would_add_uOhm_cm": {"r²SCAN": 11.8, "PBEsol": 10.8, "LAK": 13.3, "PBEsol+SOC": 10.9}, "copper_calculated_likewise": {"boundary": "Σ5 (210)[001] symmetric tilt boundary", "specific_resistance_fOhm_m2": {"r²SCAN": 0.142, "PBEsol": 0.14, "LAK": 0.146}, "this_boundary's_over_that": {"r²SCAN": 8.3, "PBEsol": 7.7, "LAK": 9.1}}, "the_boundary": {"about": "In r²SCAN, for the clean boundary in the periodic bicrystal. A bond joins atoms within 3.99 Å. An atom is disturbed if its neighbours lie, as a root mean square, over a tenth of the shortest bond from their places in either grain. The grains are distorted even in their middles, so the bicrystal's two boundaries interact. ", "lattice_constants_A": [3.305, 3.305, 3.305], "energy_J_m2": 1.197, "excess_volume_A3_per_A2": 0.19, "repeat's_area_A2": 80.3, "the_boundary's_plane_is": "no mirror or glide plane", "disturbed_atoms_per_nm2": 36.1, "net_bonds_missing_per_nm2": 5.0, "shortest_distances_A": {"bicrystal": {"Ta–Ta": 2.59}, "bulk": {"Ta–Ta": 2.86}}}, "its_electrons": {"method": "r²SCAN", "percent_reflected_at_0.15_eV_below_the_Fermi_level_at_it_and_0.15_eV_above": [67, 67, 68], "least_and_most_Bader_charge_e": {"between_the_crystals": {"Ta": [-0.3, 0.29]}, "in_the_lower_crystal": {"Ta": 0.0}}}, "structure": {"repeat_in_the_plane_A": [[9.3474, 0.0, 0.0], [0.0, 8.5862, 0.0]], "lower_crystal": {"fills_the_heights_below_A": 3.653, "vectors_A": [[-4.6737, 0.0, 0.0], [0.0, -8.5862, 0.0], [2.3369, -1.59, 0.4497]], "atoms_A": [["Ta", 2.337, 0.0, 7.026]]}, "atoms_between_A": [["Ta", 4.676, 2.548, 3.885], ["Ta", -0.002, 2.548, 3.885], ["Ta", 7.011, 0.952, 4.325], ["Ta", 2.337, 0.941, 4.319], ["Ta", -0.011, 7.952, 4.784], ["Ta", 4.685, 7.952, 4.784], ["Ta", 2.337, 6.356, 5.239], ["Ta", 7.011, 6.358, 5.255], ["Ta", 4.685, 4.764, 5.68], ["Ta", -0.012, 4.764, 5.68], ["Ta", 7.011, 3.193, 6.138], ["Ta", 2.337, 3.18, 6.093], ["Ta", -0.008, 1.589, 6.59], ["Ta", 4.682, 1.589, 6.59], ["Ta", 2.337, -0.001, 7.011], ["Ta", 7.011, -0.002, 7.038], ["Ta", -0.011, 6.991, 7.462], ["Ta", 4.685, 6.991, 7.462], ["Ta", 2.337, 5.416, 7.906], ["Ta", 7.011, 5.395, 8.026], ["Ta", 4.664, 3.831, 8.359], ["Ta", 0.009, 3.831, 8.359], ["Ta", 2.337, 2.236, 8.795], ["Ta", 7.011, 2.262, 8.81], ["Ta", 4.706, 0.595, 9.287], ["Ta", 9.315, 0.595, 9.287], ["Ta", 2.337, 7.665, 9.668], ["Ta", 7.011, 7.61, 9.745], ["Ta", 4.701, 6.067, 10.189], ["Ta", 9.32, 6.067, 10.189], ["Ta", 2.337, 4.485, 10.583], ["Ta", 0.088, 2.848, 10.916], ["Ta", 4.586, 2.848, 10.916], ["Ta", 7.011, 4.279, 11.144], ["Ta", 7.011, 1.198, 11.395], ["Ta", 2.337, 1.343, 11.475], ["Ta", 2.337, 6.725, 12.162], ["Ta", 0.059, 8.371, 12.291], ["Ta", 4.615, 8.371, 12.291], ["Ta", 7.011, 6.79, 12.434], ["Ta", 4.571, 5.132, 12.837], ["Ta", 0.103, 5.132, 12.837], ["Ta", 8.543, 2.473, 13.431], ["Ta", 5.478, 2.473, 13.431], ["Ta", 2.337, 3.182, 13.73], ["Ta", 2.337, 0.293, 14.124], ["Ta", 7.011, 0.277, 14.215], ["Ta", 7.011, 4.705, 14.244], ["Ta", 2.337, 5.965, 14.636], ["Ta", 5.205, 6.866, 15.191], ["Ta", 8.817, 6.866, 15.191], ["Ta", 0.136, 1.084, 15.602], ["Ta", 4.537, 1.084, 15.602], ["Ta", 4.574, 4.08, 15.61], ["Ta", 0.099, 4.08, 15.61], ["Ta", 7.011, 2.409, 16.269], ["Ta", 2.337, 7.934, 16.85], ["Ta", 2.337, 2.213, 16.89], ["Ta", 7.011, 5.176, 16.979], ["Ta", 7.011, 8.095, 17.019], ["Ta", 2.337, 4.991, 17.046], ["Ta", 4.661, 6.056, 18.205], ["Ta", 0.013, 6.056, 18.205], ["Ta", 9.296, 3.147, 18.245], ["Ta", 4.726, 3.147, 18.245], ["Ta", 4.643, 0.308, 18.257], ["Ta", 0.031, 0.308, 18.257], ["Ta", 7.011, 1.292, 19.523], ["Ta", 7.011, 6.972, 19.605], ["Ta", 2.337, 6.972, 19.614], ["Ta", 2.337, 1.243, 19.585], ["Ta", 7.011, 4.148, 19.613], ["Ta", 2.337, 4.086, 19.63], ["Ta", 0.0, 5.077, 20.931], ["Ta", 4.674, 5.077, 20.931], ["Ta", -0.003, 2.209, 20.942], ["Ta", 4.677, 2.209, 20.942], ["Ta", -0.001, 7.937, 20.937], ["Ta", 4.675, 7.937, 20.937], ["Ta", 7.011, 6.041, 22.288], ["Ta", 2.337, 6.027, 22.279], ["Ta", 7.011, 3.167, 22.267], ["Ta", 2.337, 3.168, 22.281], ["Ta", 7.011, 0.319, 22.264], ["Ta", 2.337, 0.3, 22.263], ["Ta", 4.673, 6.979, 23.64], ["Ta", 0.001, 6.979, 23.64], ["Ta", 4.679, 4.113, 23.631], ["Ta", -0.005, 4.113, 23.631], ["Ta", 4.676, 1.25, 23.639], ["Ta", -0.002, 1.25, 23.639]], "upper_crystal": {"fills_the_heights_above_A": 24.309, "vectors_A": [[0.0, -2.8621, 0.0], [4.6737, 0.0, 0.0], [-2.3369, 0.954, 1.3492]], "atoms_A": [["Ta", 0.0, 5.084, 20.936]]}}, "notes_on_the_results": {"doubts": ["The bicrystal in which it was searched was distorted even in its grains' middles, so thicker grains may have another form.", "In the transmission's longer slab r²SCAN leaves a force of 0.10 eV/Å on a relaxed atom."]}, "run_times": ["r²SCAN relaxation between two leads, in our DFT code (153 atoms): 34 s on one H100.", "r²SCAN transmission in our DFT code (223 atoms): 237 s on one H100.", "PBEsol transmission in our DFT code (223 atoms): 260 s on one H100.", "LAK transmission in our DFT code (223 atoms): 321 s on one H100.", "PBEsol+SOC transmission in our DFT code (223 atoms): 1,583 s on one H100."]}